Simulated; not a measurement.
{"formula": "VCoRuSn", "space_group": "F-43m", "property": "band gap", "method": {"name": "HSE06, without phonons or spin–orbit coupling", "program": "dft", "known_error": "In our tests on 44 magnetic insulators of 3d metals, HSE06 missed the measured gap, mostly an edge of absorption, by 0.7 eV on average, and was usually too wide."}, "notes": ["The least direct gap is taken within one spin.", "HSE06 can open a false gap in a magnetic chalcogenide, pnictide or intermetallic compound of V, Cr, Fe, Co or Ni that is really a metal, or make a real gap far too wide: in one of our tests three times the measured one.", "HSE06 with spin–orbit coupling isn't set up here for magnets.", "Spin–orbit coupling, which is left out, may change this gap.", "The remaining notes are on the crystal's structure and ground state.", "r²SCAN puts the magnetic metals Cr, Fe and Co too low in energy beside many of their compounds, so one that has been made can seem unstable, most of all where that element is among its competing phases.", "r²SCAN can give a metal moments that are too large, or that the real one lacks, and can choose the wrong order."], "values": {"band_gap_eV": 0.55, "gap_type": "between opposite spins", "valence_top_at": "Γ", "conduction_bottom_at": "W", "least_direct_gap_eV": 0.7, "least_direct_gap_at": "W", "band_gap_with_spin_orbit_eV": null}, "structure": {"cell": {"a": 6.122}, "sites": [["V", "4a", 0, 0, 0], ["Co", "4c", 0.25, 0.25, 0.25], ["Ru", "4d", 0.75, 0.75, 0.75], ["Sn", "4b", 0.5, 0.5, 0.5]], "relaxed_in": "r²SCAN", "starting_structure": "a calculated one from the Alexandria database"}, "ground_state": {"method": "r²SCAN", "program": "dft", "energy_above_hull_meV_per_atom": 31, "band_gap_eV": 0.0, "band_gap_with_spin_orbit_eV": 0.0, "magnetic_order": "ferromagnetic"}, "notes_on_the_results": {"notes": ["The valence top is in the minority spin, and the conduction bottom in the other.", "The structure was relaxed as a metal's, since r²SCAN leaves it no gap."]}, "run_times": {"this_property": ["HSE06 single point with band energies, 2 runs (4 atoms, 7×7×7 k-mesh, spin-polarised): 27 s (bands at 6 k-points) and 28 s (bands at 3 k-points) on 16 vCPUs (AMD EPYC).", "HSE06 single point (4 atoms, 7×7×7 k-mesh, spin-polarised): 14 s on 16 vCPUs (AMD EPYC).", "Together these used 18 vCPU-minutes."]}}